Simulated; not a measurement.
{"formula": "LiLaSbH", "space_group": "P4/nmm", "property": "refractive index and optical absorption", "method": {"name": "r²SCAN with spin–orbit coupling, by independent particles, with the shift that would give HSE06's gap without the coupling, and without excitons, local fields or phonons", "program": "dft", "known_error": "In our tests it missed 15 measured gaps of compounds of Tl, Pb or Bi by 0.4 eV on average, mostly too low, and eight refractive indices were 4% too high."}, "notes": ["Each transition is smeared by 0.1 eV, which limits how well an onset is placed.", "r²SCAN misplaces the f levels of La, so the transitions from or to them are unreliable."], "caution": "The crystal's structure or ground state is in some doubt; see the notes after the results.", "structure": {"origin_choice": 2, "cell": {"a": 4.385, "c": 8.389}, "sites": [["Li", "2a", 0.75, 0.25, 0], ["La", "2c", 0.25, 0.25, 0.3627], ["Sb", "2c", 0.25, 0.25, 0.7909], ["H", "2b", 0.75, 0.25, 0.5]], "relaxed_in": "r²SCAN", "starting_structure": "a calculated one from the Alexandria database"}, "values": {"refractive_index_at_long_wavelengths": 3.72, "electronic_permittivity": 13.9, "refractive_index_at_589_nm": 4.07, "refractive_index_at_589_nm_by_polarisation": {"across c": 4.29, "along c": 3.67}, "birefringence_at_long_wavelengths": 0.143, "birefringence_at_589_nm": 0.627, "abbe_number": null, "onset_of_direct_absorption_at_1_per_μm_eV": 1.0, "onset_above_band_gap_eV": 0.68, "onset_of_direct_absorption_at_10_per_μm_eV": 1.39, "direct_absorption_at_589_nm_per_μm": 37, "efficiency_of_an_ideal_solar_cell_0.5_μm_thick_by_direct_absorption_percent": 4.3}, "ground_state": {"method": "r²SCAN", "program": "dft", "energy_above_hull_meV_per_atom": 21, "magnetic_order": "none"}, "notes_on_the_results": {"notes": ["No transition is moved, since without the coupling the least direct gap is already 0.43 eV, as in HSE06. The coupling narrows r²SCAN's least direct gap by 0.06 eV, to 0.37 eV. It narrows r²SCAN's band gap by 0.06 eV, and the same change turns the 0.39 eV in HSE06 into 0.33 eV.", "Direct absorption that is under 1 per μm, but can still matter in a thick piece, begins at the least direct gap of 0.37 eV.", "Some polarisation reaches 1 per μm at 0.97 eV, and at 1.13 eV all of them do, a spread of 0.15 eV. By axis, it is first reached at 0.97 eV across c and 1.13 eV along c.", "Up to 7 eV, the mean ε₂, smoothed by 0.1 eV, has a peak of 16 at 2.5 eV.", "Light of 589 nm lies above the direct gap, so the index there is the real part of a complex one, which we haven't tested and which can change fast with the wavelength. The mean index doesn't rise from 656 nm to 486, where it is 4.23 and 3.64, so it has no Abbe number.", "Sunlight (AM1.5G) offers 68.5 mA/cm² above the band gap of 0.33 eV, of which a film 500 nm thick on a mirror, with no reflection at its front, absorbs 50.1. With only the radiative loss of a perfect absorber with that gap, a film's efficiency would be 4.3%.", "Without the coupling, by the same functional and shift, absorption would reach 1 per μm at 1.10 eV, which is 0.71 eV above its band gap of 0.39 eV; the spread between polarisations would be 0.11 eV; at 589 nm the absorption would be 40 per μm and the index 4.22; a film's efficiency would be 6.0%.", "The onsets share the error of HSE06's gap. In our tests on 27 semiconductors to which it gave under 1 eV, HSE06 missed the measured gap by 0.2 eV on average.", "The remaining notes are on the crystal's structure and ground state.", "The crystal lies 21 meV per atom above another structure of this formula, one from our own calculations in space group P-6m2.", "In r²SCAN, a gap as narrow as this crystal's is often half the real one, or less."]}, "run_times": {"this_property": ["HSE06 single point with band energies (8 atoms, 108 k-points, bands at 3 k-points): 9 s on 16 vCPUs (AMD EPYC).", "r²SCAN+SOC single point with band energies (8 atoms, 100 k-points, with a search for the band edges over many further k-points): 7 s on 16 vCPUs (Intel Xeon).", "r²SCAN+SOC ground state and band symmetries (8 atoms, 144 k-points): 35 s on 16 vCPUs (Intel Xeon).", "r²SCAN+SOC single point with independent-particle optics (8 atoms, 216 k-points, 13,824-point k-mesh for the optics, 172 bands): 16 min on 16 vCPUs (Intel Xeon).", "r²SCAN single point with independent-particle optics (8 atoms, 216 k-points, 13,824-point k-mesh for the optics, 86 bands): 41 s on 16 vCPUs (Intel Xeon).", "r²SCAN single point with independent-particle optics (8 atoms, 192 k-points, 48-point k-mesh for the optics, 86 bands, k·p interpolation between the k-points): 41 s on 4 vCPUs (Intel Xeon).", "Together these used 4.8 vCPU-hours."]}}